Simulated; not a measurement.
{"formula": "HfV2B4", "space_group": "Immm", "property": "electric field gradients and quadrupole couplings", "method": {"name": "r²SCAN", "program": "dft", "known_error": "In our tests on 74 crystals, 83 quadrupole couplings of various elements lay typically 10% from the measured ones, and within 25% four times in five, though small ones can be far off."}, "notes": ["The gradients are for atoms at rest. Vzz is the tensor's principal value of largest size. A coupling is the size of eQVzz/h, for the isotope's tabulated quadrupole moment Q (Stone, IAEA, INDC(NDS)-0833, 2021). A site's number counts its element's sites in the structure's order.", "Spin–orbit coupling is left out, which can move the gradients at and beside Hf. In our tests it moved some heavy elements' by next to nothing, and Bi's in Bi₂Se₃ by over half."], "caution": "Some of these results are doubtful; see the notes after them.", "structure": {"cell": {"a": 3.053, "b": 3.211, "c": 13.476}, "sites": [["Hf", "2a", 0, 0, 0], ["V", "4j", 0.5, 0, 0.189], ["B", "4i", 0, 0, 0.4294], ["B", "4j", 0.5, 0, 0.3593]], "relaxed_in": "r²SCAN", "starting_structure": "a calculated one from the Alexandria database"}, "values": {"sites": {"Hf": {"Vzz_1e21_V_per_m2": -5.82, "asymmetry": 0.51, "isotope": "177Hf", "quadrupole_coupling_size_MHz": 475, "highest_NQR_line_MHz": 99.0}, "V": {"Vzz_1e21_V_per_m2": -3.42, "asymmetry": 0.71, "isotope": "51V", "quadrupole_coupling_size_MHz": 4.3, "highest_NQR_line_MHz": 0.871}, "B1": {"Vzz_1e21_V_per_m2": 0.39, "asymmetry": 0.69, "Vzz_axis": "along c (towards a neighbouring B)", "isotope": "11B", "quadrupole_coupling_size_MHz": 0.382, "highest_NQR_line_MHz": 0.206}, "B2": {"Vzz_1e21_V_per_m2": -0.18, "asymmetry": 0.24, "Vzz_axis": "along c", "isotope": "11B", "quadrupole_coupling_size_MHz": 0.181, "highest_NQR_line_MHz": 0.091}}}, "ground_state": {"method": "r²SCAN", "program": "dft", "energy_above_hull_meV_per_atom": 93, "magnetic_order": "none"}, "notes_on_the_results": {"notes": ["By Löwdin's projections, B1's p orbital along the axis of Vzz holds 0.83 electrons, and the two across it 0.90 each on average; B2's p orbital along the axis of Vzz holds 0.95 electrons, and the two across it 0.88 each on average. These counts move charge from anions to cations, so they compare only between sites with like neighbours, and to about 0.03 electron. In our tests an imbalance of under 0.2 electron followed the gradient poorly.", "At Hf and V, a coarser mesh of k-points may change the gradient by up to a quarter, or by 0.04 × 10²¹ V/m² where it is small."]}, "run_times": {"this_property": ["r²SCAN single point with electric field gradients, 2 runs (7 atoms): 11 s (3,087 k-points) and 12 s (6,561 k-points) on 16 vCPUs.", "r²SCAN single point (7 atoms, 1,280 k-points): 17 s on 4 vCPUs (Intel Xeon).", "Together these used 7.3 vCPU-minutes."]}}